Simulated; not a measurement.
{"formula": "PbC4O4", "space_group": "I4_1/amd", "property": "elastic stiffness", "method": {"name": "r²SCAN, from the stresses under strains of about 1% with the atoms relaxed, at 0 K", "program": "dft", "known_error": "In our tests of r²SCAN on semiconductors and insulators without moments, the bulk modulus was typically 6% from the measured one (167 crystals), and the shear modulus 4%, mostly too high (57)."}, "notes": ["The constants are the independent ones, in Voigt's notation, with x along a and y in the plane of a and b.", "The first three moduli are a polycrystal's, as Hill's means of Reuss's and Voigt's bounds, and they give the sound speeds and the Debye temperature. The hydrostatic bulk modulus is a single crystal's, in the limit of zero pressure. The minimum conductivity is Cahill's estimate of what vibrations alone would carry in the same solid fully disordered, at high temperature, and isn't the crystal's.", "An elastically stable crystal can still have unstable vibrations.", "The values leave out spin–orbit coupling.", "The remaining notes are on the crystal's structure and ground state.", "The gap in r²SCAN is typically 20 to 30% too narrow, by our tests."], "caution": "Some of these results are doubtful; see the notes after them.", "values": {"bulk_modulus_GPa": 56.6, "shear_modulus_GPa": 11.8, "young_modulus_GPa": 33.2, "poisson_ratio": 0.4, "elastically_stable": true, "elastic_constants_GPa": {"C11": 84.7, "C12": 21.7, "C13": 34.7, "C33": 205, "C44": 2.5, "C66": 1.7}, "density_g_per_cm3": 3.78, "hydrostatic_bulk_modulus_GPa": 51.3, "bulk_modulus_bounds_GPa": [51.3, 61.8], "shear_modulus_bounds_GPa": [3.5, 20.2], "universal_anisotropy_index": 24, "bulk_over_shear_modulus": 4.78, "young_moduli_along_x_y_z_GPa": [75.6, 75.6, 182], "linear_compressibilities_along_x_y_z_per_TPa": [8.78, 8.78, 1.91], "longitudinal_sound_speed_km_per_s": 4.37, "transverse_sound_speed_km_per_s": 1.77, "mean_sound_speed_km_per_s": 2.0, "debye_temperature_K": 239, "minimum_lattice_thermal_conductivity_W_per_m_K": 0.71}, "structure": {"origin_choice": 2, "cell": {"a": 7.362, "c": 10.344}, "sites": [["Pb", "4a", 0, 0.75, 0.125], ["C", "8e", 0, 0.25, 0.1769], ["C", "8e", 0, 0.25, 0.3166], ["O", "16h", 0, 0.0998, 0.1189]], "relaxed_in": "r²SCAN", "starting_structure": "a calculated one from the Materials Project"}, "ground_state": {"method": "r²SCAN", "program": "dft", "energy_above_hull_meV_per_atom": 366, "magnetic_order": "none"}, "notes_on_the_results": {"notes": ["The crystal is so anisotropic that its polycrystal's shear modulus, and what follows from that, is only a rough guide."]}, "run_times": {"this_property": ["r²SCAN relaxation in a fixed cell for the elastic constants, 5 runs (18 atoms, 75 k-points): from 5 s (1 step) to 25 s (5 steps) on 16 vCPUs (Intel Xeon), summing to 87 s."]}}